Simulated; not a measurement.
{"formula": "Ca3Fe2TiO8", "space_group": "P2_1", "property": "piezoelectric response", "method": {"name": "r²SCAN+U (U = 2.5 eV on Fe and 1.4 eV on Ti), from the Berry phases and stresses of strained cells, the Born charges and the vibrations at Γ, at 0 K, with those charges from Berry phases, and with the electronic permittivity in HSE06, in its magnetic order", "program": "dft", "known_error": "In our tests of r²SCAN on three crystals like wurtzite, d₃₃ was 2 to 20% from the measured one, and a soft crystal's coefficients, or those whose electrons' and atoms' parts largely cancel, can be much further off; none of those tests was on a magnet."}, "notes": ["Perturbation theory here doesn't take r²SCAN with spin, so the electronic permittivity, on which k² and g rest in part, is HSE06's. In our tests HSE06's electronic permittivity was 5% below the measured one in MnO, and 7 to 25% below PBEsol+U's in four oxides.", "The coefficients are the independent ones of one domain, in Voigt's notation, with x along a and y in the plane of a and b. e is for a held strain, and d for a free crystal. Both change sign in the inverted crystal.", "The remaining notes are on the crystal's structure and ground state.", "In our tests on oxides, the gap in r²SCAN with a U missed measured ones by 0.5 eV on average, and was about as often too wide as too narrow.", "r²SCAN+U can choose the wrong magnetic order, or give one to a crystal that really has none."], "caution": "The crystal's structure or ground state is in some doubt; see the notes after the results.", "structure": {"cell": {"a": 5.52, "b": 5.467, "c": 11.162, "beta": 90.06}, "sites": [["Ca", "2a", 0.2268, -0.0006, 0.1864], ["Ca", "2a", 0.2272, 0, 0.8137], ["Ca", "2a", 0.2287, 0.0655, 0.4993], ["Fe", "2a", 0.2564, 0.531, 0.3283], ["Fe", "2a", 0.3129, 0.4767, 0.9995], ["Ti", "2a", 0.2654, 0.5305, 0.6641], ["O", "2a", 0.0196, 0.8103, 0.3534], ["O", "2a", 0.0295, 0.8042, 0.6457], ["O", "2a", 0.1725, 0.5631, 0.8548], ["O", "2a", 0.1739, 0.5617, 0.1447], ["O", "2a", 0.3394, 0.5133, 0.5022], ["O", "2a", 0.3766, 0.1324, 0.0002], ["O", "2a", 0.4694, 0.2596, 0.7043], ["O", "2a", 0.4767, 0.2526, 0.2968]], "relaxed_in": "r²SCAN+U (U = 2.5 eV on Fe and 1.4 eV on Ti)", "starting_structure": "a calculated one from the Materials Project"}, "values": {"largest_longitudinal_e_C_per_m2": 0.35, "largest_longitudinal_d_pC_per_N": 2.9, "largest_shear_d_pC_per_N": 4.1, "size_of_hydrostatic_d_pC_per_N": 0.7, "largest_longitudinal_g_mV_m_per_N": 11.1, "largest_thickness_coupling_k2_percent": 0.2, "largest_shear_thickness_coupling_k2_percent": 0.5, "largest_clamped_film_e31f_C_per_m2": 0.65, "largest_harvesting_figure_GPa": 1.6, "e_C_per_m2": {"e14": 0.01, "e16": -0.22, "e21": 0.5, "e22": -0.35, "e23": 0.24, "e25": 0.0, "e34": 0.16, "e36": 0.01}, "d_pC_per_N": {"d14": 0.1, "d16": -3.6, "d21": 2.8, "d22": -2.9, "d23": 0.9, "d25": -0.1, "d34": 2.2, "d36": 0.1}, "elastic_constants_GPa": {"C11": 254, "C12": 104, "C13": 120, "C22": 247, "C23": 98.7, "C33": 226, "C44": 75.8, "C55": 77.4, "C66": 61.7, "C15": 0.1, "C25": -2.6, "C35": -0.4, "C46": -0.4}}, "ground_state": {"method": "r²SCAN+U", "program": "dft", "energy_above_hull_meV_per_atom": 9, "magnetic_order": "antiferromagnetic"}, "notes_on_the_results": {"notes": ["The longitudinal e is largest in size along b, at −0.35 C/m². Of that, +0.23 comes from the electrons with the atoms held, and −0.58 from the atoms' shifts.", "A plate's most nearly longitudinal thickness vibration has a coupling k² of up to 0.2%, with the plate's normal along b. Along it, the static permittivity with the cell held is 29.5, and the stiffness against stretching is 247 GPa. A shear thickness vibration's k² is up to 0.5%, with the normal along (x, y, z) = (0.74, 0.67, −0.09). Its motion is along (x, y, z) = (−0.65, 0.75, 0.11), with an e of 0.30 C/m² in size and a stiffness at zero field of 73.2 GPa. The static permittivity along that normal is 26.5.", "In a film that its substrate holds in the plane, the transverse coefficient e₃₁,f, which is the charge on its faces for a stretch in the plane, is up to 0.65 C/m² in size, with the film's normal along b. With that normal, e₃₁,f is +0.65 C/m² for a stretch along (x, y, z) = (1.00, 0.00, −0.01), against +0.38 for one across that. Of the +0.65, −0.24 comes from the electrons with the atoms held, and +0.89 from the atoms' shifts. The harvesting figure e₃₁,f²/ε is up to 1.6 GPa, with the normal along b, where the film's relative permittivity is 29.6.", "In size, the largest longitudinal d is 2.9 pC/N, along b. The largest voltage coefficient g of a plate with electrodes on its faces, which is d over the free crystal's permittivity, both along its normal, is 11.1 mV m/N, along b. The largest shear coefficient of any cut is 4.1 pC/N in size, with the field along (x, y, z) = (0.78, 0.62, 0.00), and the shear in a plane that contains the field. The hydrostatic coefficient, which is the polarisation that an equal pressure on all sides gives, is 0.7 pC/N in size. For a field along the polar axis, in whichever sense gives the larger result, the least of the three principal strain coefficients is −2.8 pC/N.", "For comparison, the crystal was relaxed again and calculated wholly in PBEsol, with a U of 3.5 eV on Fe. Its volume there is 1.3% smaller. Its gap on the k-mesh is then 1.89 eV. That gives a largest longitudinal e of 0.43 C/m² and d of 3.6 pC/N. That relaxation, and any run in PBEsol with phonons or Berry phases, count in this record's times, but not in its values.", "The remaining notes are on the crystal's structure and ground state.", "In rougher runs, whose k-points may differ, another magnetic order lies only 2.7 meV per Fe above the one that is given, and has a gap in r²SCAN+U that is about 0.4 eV narrower."]}, "run_times": {"this_property": ["r²SCAN+U finite-difference Γ-point phonons with their ground state (56 atoms, 24 k-points, spin-polarised): 2.6 h on 16 vCPUs (Intel Xeon).", "r²SCAN+U single point with Berry-phase polarisation, 94 runs (56 atoms, spin-polarised): from 97 s (45 k-points) to 5.5 min (54 k-points) on 16 vCPUs, summing to 5.0 h.", "HSE06 single point (56 atoms, 8 k-points, spin-polarised): 4.6 min on 16 vCPUs (Intel Xeon).", "HSE06 DFPT permittivity and Born charges with their ground state (56 atoms, 8 k-points, further k-points of its own for the field's response, spin-polarised): 25 min on 32 vCPUs (Intel Xeon).", "PBEsol+U single point, 2 runs (56 atoms, spin-polarised): 29 s (12 k-points) and 2.3 min (72 k-points) on 16 vCPUs (Intel Xeon).", "PBEsol+U relaxation (56 atoms, 12 k-points, spin-polarised, 5 steps): 64 s on 16 vCPUs (Intel Xeon).", "PBEsol+U single point with band energies, 2 runs (56 atoms, 72 k-points, spin-polarised): 2.5 min (bands at 20 k-points) and 4.4 min (bands at 44 k-points) on 16 vCPUs (Intel Xeon).", "PBEsol+U DFPT Γ-point phonons, permittivity and Born charges with their ground state (56 atoms, 24 k-points, further k-points of its own for the field's response, spin-polarised): 47 min on 16 vCPUs (Intel Xeon).", "PBEsol+U single point with Berry-phase polarisation, 9 runs (56 atoms, 54 k-points, spin-polarised): 77 s to 3.0 min each on 16 vCPUs (Intel Xeon), summing to 19 min.", "Together these used 157 vCPU-hours."]}}